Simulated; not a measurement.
{"formula": "PuCm6O12", "space_group": "R-3", "property": "magnetic ground state among collinear orders", "method": {"name": "r²SCAN", "program": "dft", "known_error": "On compounds of Ce, Yb and the actinides in our tests, it told rightly whether a magnet has a net moment or is an antiferromagnet in 29 of 41, and gave moments to 30 of 43 that have no magnetic order."}, "notes": ["The moments are spins alone, and a site's is that within a sphere whose radius is about 0.4 of its atom's shortest bond.", "A label such as O1 counts that element's sites, in the structure's order.", "The values with spin–orbit coupling rest on a further run, with no atom moved and the spins started along c. All the others leave it out. A small change in an actinide's spin doesn't show that the coupling matters little.", "The polarisation is averaged over about 0.1 eV.", "Nearly all the compounds of Cm from which the hull is built are copies of like elements' compounds, so a missing competing phase is likelier than usual.", "A partly filled 5f shell has several states in r²SCAN, and a calculation can end in one that is up to 0.1 eV per atom above the lowest, with another gap and another ranking of the magnetic orders.", "The moments on plutonium are the spins alone, without the orbital moment, which opposes the spin and is usually as large or larger. The real moments on plutonium, and their order, may be quite different, or they may vanish.", "r²SCAN can give a metal moments that are too large, or that the real one lacks, and can choose the wrong order."], "caution": "Some of these results are doubtful; see the notes after them.", "values": {"magnetic_order": "ferromagnetic", "kind_of_order_is_decided_in_this_method": false, "net_moment_μB_per_formula_unit": 44.0, "magnetisation_T": 1.78, "site_moments_μB": {"Pu": 2.9, "Cm": 6.24, "O1": -0.04, "O2": -0.04}, "spin_polarisation_at_fermi_level_percent": 100, "whole_band_gap_of_the_insulating_spin_eV": 3.14, "with_spin_orbit": {"sizes_of_spin_moments_μB": {"Pu": 2.73, "Cm": 6.03}, "net_spin_moment_μB_per_formula_unit": 42.8}, "without_it_on_the_same_k_points": {"sizes_of_spin_moments_μB": {"Pu": 2.9, "Cm": 6.24}, "net_spin_moment_μB_per_formula_unit": 44.0}, "list_of_orders": null}, "structure": {"cell": {"a": 10.189, "c": 9.614}, "sites": [["Pu", "3a", 0, 0, 0], ["Cm", "18f", 0.0453, 0.2562, 0.6486], ["O", "18f", 0.0346, 0.2219, 0.3993], ["O", "18f", 0.0395, 0.2009, 0.8906]], "relaxed_in": "r²SCAN", "starting_structure": "a guess, made by putting other elements into another crystal's structure, with its cell estimated from like compounds, by learned potentials and a fit to DFT's volumes"}, "ground_state": {"method": "r²SCAN", "program": "dft", "energy_above_hull_meV_per_atom": 0}, "notes_on_the_results": {"notes": ["Spin–orbit coupling's changes are from two runs, with it and without it. The run without it is a repeat from larger moments, since a first one ended in another state. The run without it has the ground state's energy to within 3 meV per atom, and no repeat with it ended clearly lower, though a few starts can't rule out a lower state.", "The magnetic order is undecided, since the runs disagree on how the lowest states rank. One of them has a net moment of 24.0 μB per formula unit, and the values are for another.", "This is the lowest state found from 21 collinear starts. With the two compared states relaxed and with the full k-points, the best other state lies 0.2 meV per Pu or Cm atom higher.", "The rougher runs and the final ones disagree by far more than their k-points explain, so they probably reached different fillings of the orbitals. So the differences from parallel spins in rougher runs aren't couplings of the spins, and the order is in doubt.", "The ground state's Fermi level lies about 0.1 eV below a gap of about 0.6 eV, with 1 hole between them for every 19 atoms. It is a half-metal, with its gap in the minority spin. r²SCAN puts the filled 5f levels of plutonium too high and the empty ones too low, which can close a gap, and then makes its magnetic order and spin polarisation unreliable. Such salts are usually insulators, so the real crystal may well have a gap."]}}